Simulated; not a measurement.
{"formula": "LuTiF6", "space_group": "Immm", "property": "effective masses", "method": {"name": "r²SCAN+U without spin–orbit coupling or phonons, as the bare bands' conductivity masses, averaged over each edge's carriers at 300 K", "program": "The DFT code and BoltzTraP2 26.3.1"}, "notes": ["A carrier's mass is the harmonic mean over directions.", "The distance to the next band is the least at one k-point, among the states within 0.1 eV of the edge.", "A density-of-states mass is that of one band with both spins which would hold as many carriers.", "Spin–orbit coupling on its heavy atoms can change the masses markedly.", "r²SCAN puts lutetium's filled 4f level too high, so it may form the valence top here or mix into it, where a real crystal's doesn't.", "The moments are held in their order, which a real crystal may have lost at 300 K. Another order, even of nearly the same energy, can halve or double a heavy mass.", "These masses can depend strongly on the U, and with the same U two codes differed by a quarter in one of our tests. Real carriers in such a crystal may hop as small polarons, which are left out.", "Coordinates of k are in the reciprocal axes of the conventional cell.", "The remaining notes are on the crystal's structure and ground state.", "In our tests on five chlorides and bromides, the gap in r²SCAN with a U was up to 1.5 eV too narrow. We have tested no fluoride, whose gap may be several eV too narrow.", "r²SCAN+U can choose the wrong magnetic order, or give one to a crystal that really has none.", "A U can give moments to a compound with one d electron that really has none, as it does the metal SrVO₃, and VO₂, whose ions really pair.", "With a U, an order of the d orbitals can distort a crystal far more than it really does."], "caution": "Some of these results are doubtful; see the notes after them.", "structure": {"cell": {"a": 5.725, "b": 5.872, "c": 8.235}, "sites": [["Lu", "2a", 0, 0, 0], ["Ti", "2c", 0.5, 0.5, 0], ["F", "4i", 0, 0, 0.2574], ["F", "8n", 0.2632, 0.2575, 0]], "relaxed_in": "r²SCAN+U (U = 1.4 eV on Ti)", "starting_structure": "a calculated one, made by putting other elements into a structure from the Materials Project or the Crystallography Open Database and relaxing it with the learned potential PET-OMat"}, "values": {"electron_mass_mₑ": 4.4, "electron_masses_by_direction_mₑ": {"along b": 3.3, "along a": 3.3, "along c": 13}, "electron_density_of_states_mass_mₑ": 4.5, "effective_density_of_conduction_states_at_300_K_per_cm3": 2.4e+20, "conduction_bottom_at": "Γ", "distance_to_the_next_conduction_band_of_its_spin_eV": 0.0, "distance_to_the_conduction_bottom_of_the_other_spin_eV": 0.64, "hole_mass_mₑ": 15, "hole_masses_by_direction_mₑ": {"along c": 10, "along a": 18, "along b": 21}, "hole_density_of_states_mass_mₑ": 9.4, "effective_density_of_valence_states_at_300_K_per_cm3": 7.2e+20, "valence_top_at": "zone-boundary point k = (0, 0, 1)", "distance_to_the_next_valence_band_of_its_spin_eV": "over 3", "distance_to_the_valence_top_of_the_other_spin_eV": "over 3"}, "ground_state": {"method": "r²SCAN+U", "program": "dft", "energy_above_hull_meV_per_atom": 42, "magnetic_order": "ferromagnetic", "kind_of_order_is_decided_in_this_method": false}, "notes_on_the_results": {"notes": ["Holes, whose edge lies at the zone-boundary point k = (0, 0, 1): 10.4 mₑ along c, 18.3 along a and 20.6 along b, with a harmonic mean of 15.0. Their density-of-states mass, that of one band with both spins which would hold as many carriers as all their valleys do, is 9.39 mₑ. At the edge's own wavevector, the next band of its spin lies 3.83 eV lower. Among the states within 0.1 eV of the edge, that vertical distance falls to about 3.70 eV. The other spin's edge lies about 3.75 eV lower.", "The gap of these bands, 1.84 eV, is well under HSE06's, 3.12, but HSE06 can overstate the gaps of such compounds, so either may be the nearer.", "The remaining notes are on the crystal's structure and ground state.", "The crystal's relaxation began in space group Fm-3m with 8 atoms in the primitive cell, and didn't keep that symmetry.", "The magnetic order is undecided, since the lowest states are too close to rank with confidence.", "The gap depends on the order: in r²SCAN+U and on the same k-points, another state, with opposed spins and no net moment, has a gap that is 0.06 eV wider."], "on_the_method": {"known_error": "We have no test on magnets or on bands as narrow as its electrons' and holes', whose masses depend strongly on the functional and the U, and whose real carriers often hop as small polarons."}}, "run_times": {"this_property": ["r²SCAN+U single point with band energies, 4 runs (8 atoms, 300 k-points, spin-polarised): from 11 s (bands at 64 k-points) to 34 s (bands at 320 k-points) on 16 vCPUs, summing to 82 s.", "BoltzTraP2, band interpolation and Boltzmann transport (8 atoms, 3 bands, 298 irreducible k-points): 5 s on 4 vCPUs (Intel Xeon).", "Together these used 22 vCPU-minutes."]}}